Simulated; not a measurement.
{"formula": "Cs3Pm3NpS8", "space_group": "R-3m", "property": "magnetic ground state among collinear orders", "method": {"name": "r²SCAN+rVV10", "program": "our DFT code", "known_error": "On compounds of Ce, Yb and the actinides in our tests, it told rightly whether a magnet has a net moment or is an antiferromagnet in 29 of 41, and gave moments to 30 of 43 that have no magnetic order."}, "notes": ["The moments are spins alone, and a site's is that within a sphere whose radius is about 0.4 of its atom's shortest bond.", "The values with spin–orbit coupling rest on a further run, with no atom moved and the spins started along c. All the others leave it out. That run, and the one without it on the same k-points, are VASP's in r²SCAN, since our DFT code can't add it with our PAW files that hold 4f electrons in the core. VASP's hold them there too. A small change in an actinide's spin doesn't show that the coupling matters little.", "Pm is calculated as trivalent, with its 4f electrons held in the core, so their moment and levels are left out. Its PAW file is pslibrary's, regenerated with an added f projector that was set by agreement with VASP.", "A partly filled 5f shell has several states in r²SCAN, and a calculation can end in one that is up to 0.1 eV per atom above the lowest, with another gap and another ranking of the magnetic orders.", "The moments on neptunium are the spins alone, without the orbital moment, which opposes the spin and is usually as large or larger. The real moments on neptunium, and their order, may be quite different, or they may vanish.", "r²SCAN puts the filled 5f levels of neptunium too high and the empty ones too low, so the real gap may be much wider than r²SCAN's.", "The ground state's values with spin–orbit coupling are our DFT code's without it, plus the changes that VASP finds in r²SCAN, since our DFT code can't add it with our PAW files that hold 4f electrons in the core.", "The nearest spins form triangles, whose three spins can't all be opposed. So a non-collinear order, which this search leaves out, may be lower."], "caution": "Some of these results are doubtful; see the notes after them.", "structure": {"cell": {"a": 8.23, "c": 24.507}, "sites": [["Cs", "9d", 0.5, 0, 0.5], ["Pm", "9e", 0.5, 0, 0], ["Np", "3a", 0, 0, 0], ["S", "6c", 0, 0, 0.2714], ["S", "18h", 0.1603, 0.8397, 0.0604]], "relaxed_in": "r²SCAN+rVV10", "starting_structure": "a calculated one from the Alexandria database"}, "values": {"magnetic_order_without_4f_moments": "antiferromagnetic", "kind_of_order_is_decided_in_this_method": true, "net_moment_without_4f_moments_μB_per_formula_unit": 0.0, "site_moments_without_4f_moments_μB": {"Np": [2.93, -2.93]}, "with_spin_orbit": {"sizes_of_spin_moments_without_4f_moments_μB": {"Np": 2.81}}, "without_it_on_the_same_k_points": {"sizes_of_spin_moments_without_4f_moments_μB": {"Np": 2.93}}, "list_of_orders": [{"order": "the ground state's order (spins opposed in 2/3 of the Np–Np pairs at 8.23 Å and 2/3 at 9.45 Å)", "energy_meV_per_magnetic_atom": -1.0}, {"order": "spins opposed in 2/3 of the Np–Np pairs at 8.23 Å and 1/3 at 9.45 Å", "energy_meV_per_magnetic_atom": -0.8}, {"order": "parallel spins", "energy_meV_per_magnetic_atom": 0}, {"order": "spins opposed in none of the Np–Np pairs at 8.23 Å and all at 9.45 Å", "energy_meV_per_magnetic_atom": 0.1}]}, "ground_state": {"method": "r²SCAN+rVV10", "program": "our DFT code", "energy_above_hull_meV_per_atom": 17}, "notes_on_the_results": {"notes": ["By their coarse meshes of k-points, the list's energies can be several meV off.", "Spins are opposed in 2/3 of the Np–Np pairs at 8.23 Å and in 2/3 at 9.45 Å. The spins form alternating (012) layers, 6.2 Å apart. With its spins parallel, the net moment is 3.00 μB per formula unit, which counts the spin outside the spheres too. The spins lie 8.2 Å or more apart and hardly couple, so they would be paramagnetic at all but the lowest temperatures.", "This is the lowest state found from five collinear starts. The list's distances and energies, per Np, are from rougher runs with fewer k-points, on the structure relaxed from parallel spins. With the full k-points, and relaxed only where that promised a gain, this state lies 0.9 meV per Np below parallel spins. Relaxing this order promised next to no gain, so its structure is the one to which the parallel start relaxed. The list leaves out the state without moments, which lies at +2006.", "The ground state's band edges weren't searched for again with spin–orbit coupling, so its gap with that may be too wide."]}}